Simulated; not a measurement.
{"formula": "CaBi3", "space_group": "Cmcm", "property": "optical response and colour of a metal", "method": {"name": "r²SCAN+rVV10", "program": "dft", "known_error": "In our tests on 21 metals, its reflectance near 633 nm missed the measured one by 4 percentage points in the median, but by 19 to 28 in copper, TiN and AuAl₂, and in an earlier test by 38 in VN."}, "notes": ["The spectrum is that of independent particles, without local fields or spin–orbit coupling. The free electrons' damping isn't calculated, but taken as 0.1 eV. The transitions between bands are smeared by 0.1 eV, and their lifetimes, which would smooth peaks and dips, are left out.", "A reflectance is a flat surface's at normal incidence, and the colour is that of its mirror reflection in daylight. They and ε are means over polarisations. The film is free-standing and has that mean ε, and the sunlight is AM1.5G. The sphere is far smaller than the wavelength, and a value for a range is a mean over photon energy.", "The lowest plasmon is taken as the first energy at which ε₁ rises through zero with an ε₂ under 2, or under 5 if that zero is sharp. The strongest peak of energy loss can lie far higher. Over 8 eV ε₁ often grazes zero, so the plasmon can be many eV wide, and another zero could have counted. Its energy hasn't been tested against measurement."], "structure": {"cell": {"a": 4.772, "b": 23.396, "c": 4.501}, "sites": [["Ca", "4c", 0, 0.0707, 0.25], ["Bi", "4c", 0, 0.4492, 0.25], ["Bi", "4c", 0, 0.6818, 0.25], ["Bi", "4c", 0, 0.8164, 0.25]], "relaxed_in": "r²SCAN+rVV10", "starting_structure": "a calculated one from the Alexandria database"}, "values": {"unscreened_plasma_energy_of_free_electrons_eV": 5.62, "least_unscreened_plasma_energy_over_polarisations_eV": 4.53, "polarisation_of_plasmon_and_onset": "along a", "lowest_plasmon_eV": 13.51, "interband_onset_eV": null, "reflectance_percent": {"450 nm": 61, "550 nm": 74, "633 nm": 77, "650 nm": 78}, "permittivity_at_633_nm": {"ε1": -17, "ε2": 17}, "interband_ε2": {"0.5 eV": 122, "0.75 eV": 66, "1 eV": 36, "1.25 eV": 24, "1.5 eV": 20, "2 eV": 16, "3 eV": 9.0, "5 eV": 4.3}, "plasmonic_quality_−ε1/ε2_at_633_nm": 0.99, "colour_CIELAB": {"L*": 89, "a*": -1, "b*": 10, "C*": 10}, "sunlight_absorbed_by_an_opaque_piece_percent": 24, "daylight_through_a_10_nm_film_percent": 27, "width_of_hyperbolic_range_eV": 0.0, "absorption_of_a_small_sphere_in_water_um2_per_um3": {"400 to 700 nm": 20, "700 to 1350 nm": 2.4}, "mean_interband_ε2_from_800_to_2500_nm": 48}, "ground_state": {"method": "r²SCAN+rVV10", "program": "dft", "energy_above_hull_meV_per_atom": 50, "magnetic_order": "none"}, "notes_on_the_results": {"notes": ["The free electrons' plasma energy is 5.62 eV (6.1 along a, 4.5 along b and 6.1 along c). The plasmon is given for light polarised along a, where the crystal conducts best. With the transitions between bands, the lowest plasmon lies at 13.51 eV, where that polarisation's ε₁ rises through zero and ε₂, with the free electrons' part, is 0.43.", "For light polarised along a, the ε₂ of the transitions between bands is already over 1 at 0.3 eV, the lowest energy that is looked at, so no onset is given. A clear window, in which it stays under 1 just above the plasmon, is looked for only where the plasmon lies under 5 eV.", "At 633 nm, depending on the polarisation, it reflects 79% along a, 73% along b and 80% along c, a contrast of 7 points.", "The absorption of a small sphere of it in water has no strong, clear peak between 0.5 and 5 eV, but rises to 120 μm² per μm³ by 5 eV. The sphere's plasmon needs ε₁ near −3.5 and a small ε₂."]}, "run_times": {"this_property": ["r²SCAN+rVV10 single point with independent-particle optics (8 atoms, 270 k-points, 135-point k-mesh for the optics, 136 bands, k·p interpolation between the k-points): 2.1 min on 4 vCPUs (Intel Xeon)."]}}